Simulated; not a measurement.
{"formula": "Gd3IrGa2AlGe2", "space_group": "Amm2", "property": "plasma frequency and Fermi velocity", "method": {"name": "r²SCAN", "program": "The DFT code and BoltzTraP2 26.3.1", "known_error": "In our tests on 28 metals, its plasma frequencies missed the measured ones by 13% in the median and were mostly too high, most of all in the magnets Fe and FeSn, at 1.7 and 2.6 times the measured."}, "notes": ["BoltzTraP2 interpolated the bands from 108 irreducible k-points. The sums over the Fermi surface are at 300 K, without spin–orbit coupling. The plasma frequency is Drude's, unscreened. All electrons are taken to have one mean free path λ, which isn't calculated. Correlations that make electrons heavier are left out.", "These are the figures of the magnetic order that is given, and can change much with that order.", "The remaining notes are on the crystal's structure and ground state.", "r²SCAN can choose the wrong magnetic order in a metal."], "caution": "The crystal's structure or ground state is in some doubt; see the notes after the results.", "structure": {"cell": {"a": 4.241, "b": 12.186, "c": 6.977}, "sites": [["Gd", "2a", 0, 0, 0], ["Gd", "4d", 0, 0.2073, 0.3855], ["Ir", "2a", 0, 0, 0.583], ["Ga", "4e", 0.5, 0.115, 0.7024], ["Al", "2b", 0.5, 0, 0.3653], ["Ge", "4e", 0.5, 0.1646, 0.0923]], "relaxed_in": "r²SCAN", "starting_structure": "a calculated one from the Open Quantum Materials Database"}, "values": {"plasma_frequency_eV": 2.46, "rms_fermi_velocity_1e5_m_per_s": 4.58, "resistivity_times_mean_free_path_1e-16_ohm_m2": 39.0, "lowest_plasma_frequency_eV": 2.36, "highest_plasma_frequency_eV": 2.6, "resistivity_times_mean_free_path_along_best_axis_1e-16_ohm_m2": 30.9, "resistivity_times_mean_free_path_along_worst_axis_1e-16_ohm_m2": 45.4}, "ground_state": {"method": "r²SCAN", "program": "dft", "energy_above_hull_meV_per_atom": 9, "magnetic_order": "antiferromagnetic", "kind_of_order_is_decided_in_this_method": false}, "notes_on_the_results": {"notes": ["The plasma frequency is 2.60 eV along a, 2.40 along c and 2.36 along b, with a root mean square of 2.46. On their own k-mesh, these sums have 0.22 states per eV and atom at the Fermi level.", "The resistivity times λ is 30.9 × 10⁻¹⁶ Ω m² along a, 44.1 along c and 45.4 along b, with a harmonic mean of 39.0.", "The remaining notes are on the crystal's structure and ground state.", "The magnetic order is undecided, since the lowest states are too close to rank with confidence."]}, "run_times": {"this_property": ["r²SCAN single point with band energies, 3 runs (18 atoms, 240 k-points, spin-polarised): from 74 s (bands at 51 k-points) to 4.4 min (bands at 320 k-points) on 16 vCPUs (Intel Xeon), summing to 7.0 min.", "BoltzTraP2, band interpolation and Boltzmann transport, 2 runs (18 atoms): 4 s (18 bands, 51 irreducible k-points) and 4 s (20 bands, 108 irreducible k-points) on 4 vCPUs (AMD EPYC).", "Together these used 1.9 vCPU-hours."]}}